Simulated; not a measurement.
{"material": "amorphous SiO₂/largely crystalline HfO₂ with an oxide layer of 50% Ba and 50% Tl, at 10.9×10¹⁴ cations/cm²", "family": "thinner and thicker dipole layers between amorphous silica and largely crystalline hafnia", "design": {"dopant": "Tl", "codopant": "Ba", "share": 50, "cations": 12}, "added_cations_1e14_per_cm2": {"Ba": 5.44, "Tl": 5.44}, "method": "Learned potentials made this structure. NEP89 quenched the two films, and PET-MAD relaxed them, and then, with every mass set to 25 u, melted the middle of the stack at 5000 K, held it at 3200 K for 4.5 ps, cooled it to 1400 K in 9 ps and then to 100 K, and relaxed it. r²SCAN at 500 eV (PAW, Γ point, dipole correction) then relaxed it for up to 12 steps, towards 0.12 eV/Å. Atoms tagged 0 stayed where the potentials put them, and those tagged 2 moved as one body. The undoped stacks' and crystalline oxides' values were calculated beforehand in the DFT code, with the same PAW files. A threshold shift is the vacuum step of a blank, which is the same stack with a layer of HfO₂, less this stack's. The blank's layer has as many cations as this one. What HSE06 adds to the blank is taken from a blank with eight. No cell was tested for whether bonds still join the silica to the hafnia.", "check_against_measurements": "At this dose the method failed its check. With La, Al and Y, mean shifts from the blank were 0.37 V off, where predicting no shift gives 0.29, though the three came out in the measured order. From the stack with no layer, which wasn't the check's zero, they were 0.20 V off. The measured values were interpolated or scaled from other doses, and the other elements and quantities are unchecked at this one. No measured shift was compared for Ba. No measured shift was compared for Tl.", "limits": "There is no silicon channel, gate metal or fixed charge, and the layer was put at the interface by hand. The potentials have no explicit long-range electrostatics. PET-MAD's energies favour large dipoles more than r²SCAN's do, so it probably exaggerates differences between layers. The slab's free faces can set its gap. The melt's height is fixed by an assumed volume for each oxide, which the added thickness mostly repeats.", "note": "This is one small glass. Its step scatters from glass to glass by 0.6 to 1.2 V, depending on the layer, so only the mean of many is a prediction. A state's shares are as the DFT code divides it among the atoms, and another division would give other shares.", "zero_of_the_shifts": "The blank only adds HfO₂ to HfO₂, which should shift nothing, yet its vacuum step lies 0.41 ± 0.05 V from that of the stack with no layer, for an unknown cause. So the zero of these shifts is unsure by about that much, and those from the blank were mostly more negative than the measured ones.", "threshold_shift_of_all_cells_V": {"mean": -1.543, "standard_error": 0.081, "cells": 124, "mean_from_the_stack_with_no_layer": -1.138}, "r2SCAN": {"vacuum_step_hafnia_less_silica_eV": -0.523, "slab_gap_eV": 3.419, "highest_filled_state_shares": {"O": 0.57, "Si": 0.01, "Hf": 0.03, "Ba": 0.01, "Tl": 0.38}, "lowest_empty_state_shares": {"O": 0.35, "Si": 0.01, "Hf": 0.05, "Ba": 0.08, "Tl": 0.51}, "threshold_shift_V": -1.225, "largest_force_left_eV_per_angstrom": 0.143, "dopants": {"Ba": {"effective_coordination_number": 5.6, "oxygen_bond_angstrom": 2.702, "share_of_its_oxygens_on_Si": 0.62, "share_of_its_oxygens_on_Hf": 0.38}, "Tl": {"effective_coordination_number": 3.69, "oxygen_bond_angstrom": 2.603, "share_of_its_oxygens_on_Si": 0.52, "share_of_its_oxygens_on_Hf": 0.52}}, "Si_O_Si_bridges": 43, "oxygens_on_one_Si": 11, "O_O_bonds": 0}, "structure_from_the_learned_potentials": {"cell_angstrom": [10.5, 10.5, 31.0], "elements": "O Si O O O Si Si Si Si O O Si O O O O Si O O O O O O Si O Si O O O O O Si O O O O Si O O Si O O Si O Si Si O O O Si Si Si Si O Si Si O Si O O O Si Si O O O O O O O O O O Hf O O O Hf Hf Hf O O O Hf O O O O Hf Hf Hf Hf O Hf Hf O O O O O Hf Hf O O O Hf Hf Hf O O O O O O O Hf O O O O O O O Hf O O Hf Hf Hf O O Hf O O O O Hf O O O O O O Hf Ba O Ba Tl O Ba O O Tl O Tl Ba O O Tl Tl Tl O Ba Ba O", "tags": "100111011111110000011000110101110111101010111000010100011101000001110001222211122121211111112122112221212221222211121112211212122111221122112212111111111111111111111", "positions_angstrom": [[4.053, 8.215, 11.333], [4.524, 10.298, 5.907], [1.972, 4.996, 6.453], [3.333, 10.216, 10.092], [4.665, 3.947, 10.706], [5.973, 3.61, 11.729], [3.104, 3.962, 7.024], [5.957, 7.992, 16.38], [8.885, 0.407, 11.468], [10.404, 10.305, 11.6], [0.151, 8.375, 13.252], [0.432, 7.131, 12.239], [2.252, 9.809, 12.374], [7.262, 3.36, 10.759], [4.598, 0.019, 7.545], [3.506, 0.895, 5.244], [0.924, 6.164, 6.918], [7.426, 4.479, 6.3], [9.435, 8.549, 8.617], [0.481, 5.807, 13.141], [7.806, 10.237, 12.409], [1.912, 10.171, 6.849], [0.801, 6.593, 8.488], [9.848, 1.529, 6.252], [8.13, 6.685, 13.332], [7.256, 6.351, 12.072], [3.828, 8.836, 5.683], [1.254, 2.913, 12.3], [4.62, 3.964, 6.356], [6.012, 9.308, 15.415], [4.95, 6.323, 9.681], [0.15, 7.772, 9.442], [3.237, 8.404, 8.202], [9.807, 4.143, 11.005], [7.478, 7.426, 16.642], [1.583, 4.382, 14.986], [2.534, 8.823, 11.056], [7.57, 10.186, 7.5], [9.685, 3.743, 13.757], [2.565, 8.672, 6.727], [0.486, 0.251, 14.255], [9.697, 3.078, 6.658], [10.159, 3.152, 12.28], [6.415, 7.651, 11.564], [5.287, 7.72, 10.425], [2.15, 1.126, 6.127], [9.974, 0.565, 7.565], [9.91, 5.659, 6.534], [6.497, 2.114, 6.888], [4.751, 4.771, 9.304], [7.138, 0.727, 6.317], [0.716, 9.909, 12.948], [8.919, 4.444, 7.006], [8.658, 4.427, 8.625], [4.135, 9.626, 8.83], [8.414, 4.403, 10.218], [5.52, 8.908, 9.356], [0.129, 4.897, 14.499], [6.092, 4.233, 8.502], [1.326, 8.803, 9.891], [2.488, 2.455, 7.023], [8.942, 10.105, 8.383], [6.124, 3.7, 6.959], [1.508, 7.546, 6.244], [8.492, 1.073, 5.472], [7.851, 5.846, 10.648], [8.655, 0.296, 9.834], [10.079, 7.165, 10.852], [3.309, 4.565, 8.489], [6.03, 0.002, 5.371], [0.724, 1.404, 5.394], [5.495, 2.522, 12.758], [3.59, 2.726, 23.938], [5.34, 3.843, 24.219], [0.093, 5.253, 23.737], [5.333, 5.214, 25.688], [0.272, 6.755, 19.807], [6.985, 0.018, 21.632], [7.23, 5.531, 21.605], [7.092, 1.26, 25.329], [7.09, 0.004, 23.747], [8.865, 4.059, 22.055], [1.839, 10.464, 25.701], [3.375, 5.366, 21.586], [7.087, 7.977, 23.93], [5.301, 9.248, 22.023], [3.83, 6.983, 20.468], [1.874, 9.249, 22.065], [10.378, 0.795, 18.512], [3.583, 0.247, 21.621], [0.05, 5.584, 21.527], [1.806, 2.754, 20.388], [3.578, 5.254, 23.738], [5.58, 2.735, 20.428], [8.843, 3.842, 24.222], [8.836, 5.217, 25.689], [1.799, 4.029, 22.11], [5.272, 4.333, 21.92], [8.845, 10.464, 25.699], [5.34, 10.465, 25.702], [5.337, 9.095, 24.229], [1.926, 7.936, 20.086], [3.587, 0.002, 23.745], [3.511, 9.571, 19.96], [0.092, 2.727, 23.94], [3.583, 6.505, 25.323], [1.84, 3.844, 24.226], [8.827, 3.085, 20.141], [0.092, 0.005, 23.741], [0.086, 7.979, 23.933], [5.344, 2.407, 25.749], [1.832, 7.657, 25.752], [7.427, 1.79, 20.777], [6.48, 6.9, 20.4], [0.5, 9.633, 19.764], [3.591, 1.258, 25.329], [5.308, 8.298, 17.895], [8.863, 6.628, 21.665], [6.818, 9.693, 19.851], [1.843, 2.407, 25.756], [5.338, 7.655, 25.751], [5.339, 1.297, 21.914], [3.045, 4.341, 19.892], [7.085, 6.508, 25.318], [9.052, 2.326, 18.28], [7.083, 5.253, 23.733], [5.245, 8.404, 19.918], [8.838, 9.095, 24.225], [0.092, 1.256, 25.329], [0.125, 4.114, 20.03], [1.485, 1.986, 18.453], [0.241, 10.424, 21.654], [7.094, 2.728, 23.935], [8.833, 7.657, 25.75], [10.157, 1.508, 20.516], [1.772, 6.613, 21.799], [1.836, 9.095, 24.226], [3.585, 7.978, 23.939], [1.811, 1.286, 21.831], [7.172, 4.267, 19.999], [1.837, 5.215, 25.7], [8.841, 2.408, 25.756], [8.852, 9.675, 22.033], [0.086, 6.509, 25.323], [5.42, 10.372, 13.042], [9.174, 1.922, 11.966], [7.312, 5.208, 15.249], [2.19, 1.88, 14.56], [5.066, 6.771, 15.745], [1.068, 5.148, 17.743], [6.195, 5.09, 12.506], [1.975, 7.297, 11.764], [7.171, 1.517, 16.922], [3.656, 1.841, 20.249], [3.818, 0.879, 17.863], [8.727, 9.081, 14.985], [5.649, 2.361, 18.514], [9.84, 5.588, 15.695], [1.485, 1.627, 9.982], [4.744, 5.551, 18.092], [2.843, 8.455, 16.246], [2.322, 7.363, 18.222], [3.069, 4.959, 12.878], [8.68, 8.028, 19.009], [9.532, 10.072, 17.292]]}, "structure_after_r2SCAN": {"cell_angstrom": [10.5, 10.5, 31.0], "elements": "O Si O O O Si Si Si Si O O Si O O O O Si O O O O O O Si O Si O O O O O Si O O O O Si O O Si O O Si O Si Si O O O Si Si Si Si O Si Si O Si O O O Si Si O O O O O O O O O O Hf O O O Hf Hf Hf O O O Hf O O O O Hf Hf Hf Hf O Hf Hf O O O O O Hf Hf O O O Hf Hf Hf O O O O O O O Hf O O O O O O O Hf O O Hf Hf Hf O O Hf O O O O Hf O O O O O O Hf Ba O Ba Tl O Ba O O Tl O Tl Ba O O Tl Tl Tl O Ba Ba O", "tags": "100111011111110000011000110101110111101010111000010100011101000001110001222211122121211111112122112221212221222211121112211212122111221122112212111111111111111111111", "positions_angstrom": [[4.012, 8.178, 11.309], [4.524, 10.298, 5.907], [1.972, 4.996, 6.453], [3.328, 10.203, 10.094], [4.61, 3.884, 10.677], [5.902, 3.489, 11.667], [3.104, 3.962, 7.024], [5.513, 7.482, 15.955], [8.759, 0.27, 11.487], [10.298, 10.25, 11.671], [0.12, 8.287, 13.235], [0.406, 7.084, 12.174], [2.186, 9.776, 12.352], [7.179, 3.253, 10.676], [4.598, 0.019, 7.545], [3.506, 0.895, 5.244], [0.924, 6.164, 6.918], [7.426, 4.479, 6.3], [9.435, 8.549, 8.617], [0.464, 5.713, 12.986], [7.663, 9.988, 12.31], [1.912, 10.171, 6.849], [0.801, 6.593, 8.488], [9.848, 1.529, 6.252], [8.081, 6.483, 13.3], [7.197, 6.213, 12.041], [3.828, 8.836, 5.683], [1.052, 2.519, 12.266], [4.62, 3.964, 6.356], [5.636, 8.802, 15.02], [4.928, 6.3, 9.654], [0.137, 7.77, 9.425], [3.237, 8.404, 8.202], [9.734, 3.877, 10.951], [7.002, 6.945, 16.384], [1.491, 4.348, 14.89], [2.492, 8.815, 11.029], [7.57, 10.186, 7.5], [9.607, 3.658, 13.68], [2.565, 8.672, 6.727], [0.504, 0.156, 14.327], [9.697, 3.078, 6.658], [10.004, 2.915, 12.264], [6.352, 7.517, 11.57], [5.258, 7.682, 10.415], [2.15, 1.126, 6.127], [9.974, 0.565, 7.565], [9.91, 5.659, 6.534], [6.497, 2.114, 6.888], [4.736, 4.741, 9.309], [7.138, 0.727, 6.317], [0.66, 9.85, 12.989], [8.919, 4.444, 7.006], [8.658, 4.427, 8.625], [4.135, 9.626, 8.83], [8.364, 4.277, 10.194], [5.51, 8.893, 9.371], [0.06, 4.848, 14.329], [6.092, 4.233, 8.502], [1.29, 8.826, 9.864], [2.488, 2.455, 7.023], [8.942, 10.105, 8.383], [6.124, 3.7, 6.959], [1.508, 7.546, 6.244], [8.492, 1.073, 5.472], [7.847, 5.727, 10.65], [8.635, 0.274, 9.834], [10.04, 7.138, 10.804], [3.309, 4.565, 8.489], [6.03, 0.002, 5.371], [0.724, 1.404, 5.394], [5.5, 2.387, 12.702], [2.901, 2.434, 23.49], [4.651, 3.551, 23.771], [-0.596, 4.961, 23.289], [4.644, 4.922, 25.24], [-0.342, 6.472, 19.414], [6.289, -0.287, 21.171], [6.563, 5.244, 21.173], [6.404, 0.968, 24.88], [6.402, -0.289, 23.298], [8.176, 3.766, 21.6], [1.15, 10.172, 25.252], [2.711, 5.108, 21.159], [6.398, 7.685, 23.481], [4.615, 8.957, 21.577], [3.136, 6.708, 20.033], [1.192, 8.983, 21.617], [9.718, 0.565, 18.08], [2.922, -0.043, 21.188], [-0.601, 5.29, 21.101], [1.16, 2.476, 19.964], [2.889, 4.962, 23.289], [4.905, 2.44, 20.028], [8.155, 3.55, 23.774], [8.148, 4.924, 25.241], [1.132, 3.757, 21.661], [4.61, 4.046, 21.484], [8.156, 10.172, 25.25], [4.652, 10.173, 25.254], [4.649, 8.803, 23.781], [1.255, 7.72, 19.719], [2.898, -0.29, 23.297], [2.863, 9.307, 19.516], [-0.596, 2.435, 23.491], [2.895, 6.213, 24.874], [1.152, 3.552, 23.777], [8.149, 2.817, 19.679], [-0.597, -0.288, 23.293], [-0.603, 7.686, 23.484], [4.655, 2.115, 25.3], [1.144, 7.365, 25.304], [6.758, 1.491, 20.309], [5.784, 6.616, 19.99], [-0.164, 9.387, 19.342], [2.902, 0.965, 24.88], [4.691, 7.803, 17.378], [8.197, 6.329, 21.213], [6.062, 9.426, 19.37], [1.154, 2.114, 25.308], [4.649, 7.362, 25.302], [4.677, 1.009, 21.502], [2.445, 4.05, 19.469], [6.396, 6.215, 24.87], [8.398, 2.101, 17.81], [6.394, 4.961, 23.285], [4.547, 8.08, 19.395], [8.149, 8.803, 23.777], [-0.597, 0.964, 24.881], [-0.532, 3.826, 19.595], [0.866, 1.706, 18.035], [-0.446, 10.173, 21.21], [6.405, 2.436, 23.487], [8.145, 7.365, 25.301], [9.464, 1.241, 20.063], [1.108, 6.332, 21.421], [1.147, 8.803, 23.778], [2.897, 7.686, 23.49], [1.134, 1.01, 21.385], [6.493, 4.007, 19.534], [1.148, 4.923, 25.251], [8.152, 2.115, 25.307], [8.163, 9.397, 21.56], [-0.603, 6.217, 24.874], [5.226, 10.289, 12.922], [8.887, 1.767, 12.099], [7.276, 4.753, 15.061], [2.19, 1.926, 14.35], [4.761, 6.234, 15.188], [0.717, 4.961, 17.481], [6.145, 4.958, 12.454], [1.94, 7.295, 11.706], [6.521, 1.03, 16.546], [3.003, 1.549, 19.833], [3.146, 0.623, 17.45], [8.388, 8.666, 14.721], [4.97, 2.134, 18.092], [9.701, 5.563, 15.468], [1.437, 1.656, 9.968], [4.495, 4.927, 17.76], [2.38, 8.255, 15.92], [1.62, 7.322, 17.821], [3.348, 5.46, 13.269], [8.055, 7.768, 18.709], [8.735, 9.818, 16.998]]}, "run_times": ["melt and quench of 2 cells with the learned potential PET-MAD, 64 runs (165 atoms): 3,746 to 5,618 s each on 4 vCPUs (AMD EPYC).", "r²SCAN relaxation, 124 runs (165 atoms): 135 to 843 s each on 16 vCPUs (AMD EPYC, Intel Xeon).", "HSE06 single point, 4 runs (165 atoms): 507 to 550 s each on 16 vCPUs (AMD EPYC)."]}